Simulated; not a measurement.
{"formula": "Mg2(PO4)(OH)·3H2O", "space_group": "P2_1/c", "property": "band gap", "method": {"name": "HSE06, without phonons or spin–orbit coupling, but for the values that name the coupling", "program": "dft"}, "values": {"band_gap_eV": 7.04, "gap_type": "direct", "valence_top_at": "Γ", "conduction_bottom_at": "Γ", "least_direct_gap_eV": 7.04, "band_gap_with_spin_orbit_eV": 7.04}, "structure": {"cell": {"a": 4.704, "b": 12.91, "c": 10.42, "beta": 104.59}, "sites": [["Mg", "4e", 0.051, 0.0103, 0.1552], ["Mg", "4e", 0.0609, 0.7111, 0.5013], ["H", "4e", -0.0107, 0.1811, 0.7574], ["H", "4e", 0.0491, 0.1117, 0.4143], ["H", "4e", 0.3146, 0.1813, 0.84], ["H", "4e", 0.3436, 0.1708, 0.4537], ["H", "4e", 0.3849, 0.6059, 0.8526], ["H", "4e", 0.4337, 0.5653, 0.5251], ["H", "4e", 0.4432, 0.0083, 0.6796], ["P", "4e", 0.4011, 0.6776, 0.2765], ["O", "4e", 0.1226, 0.1469, 0.8357], ["O", "4e", 0.1692, 0.1552, 0.4851], ["O", "4e", 0.2089, 0.5797, 0.2389], ["O", "4e", 0.2259, 0.5639, 0.5166], ["O", "4e", 0.2603, 0.7461, 0.8572], ["O", "4e", 0.2898, 0.1465, 0.142], ["O", "4e", 0.3619, 0.5346, 0.8212], ["O", "4e", 0.4162, 0.7326, 0.1464]], "relaxed_in": "r²SCAN", "starting_structure": "a measured one from the Crystallography Open Database"}, "ground_state": {"method": "r²SCAN", "program": "dft", "energy_above_hull_meV_per_atom": 0, "band_gap_eV": 5.87, "magnetic_order": "none"}, "notes_on_the_results": {"notes": ["Spin–orbit coupling doesn't change the gap in r²SCAN on this structure, and so is taken not to change HSE06's."], "on_the_method": {"known_error": "In our tests on 19 crystals other than halides to which it gave over 6 eV, HSE06 missed the measured gap, mostly an edge of absorption, by 0.65 eV on average, and was usually too narrow."}}, "run_times": {"this_property": ["HSE06 single point with band energies (72 atoms, 12 k-points, bands at 7 k-points): 31 s on 32 vCPUs (AMD EPYC).", "r²SCAN+SOC single point with band energies (72 atoms, 20 k-points, with a search for the band edges over many further k-points): 42 s on 16 vCPUs (AMD EPYC).", "Together these used 28 vCPU-minutes.", "Of these, the runs added for a study of the band edges with spin–orbit coupling (methods run: r²SCAN+SOC) used 11 vCPU-minutes.", "A calculation may also rest on runs that weren't added for it."]}}